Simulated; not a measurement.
{"fragment": "CH3N(CH3)CH2CHNCH3", "formula": "C5H12N2", "face": "NiAl(100)", "about": "Part of a network of reactions for the thermal atomic layer deposition of NiAl on itself. The slab was cut from the crystal at rev-vdW-DF2's lattice (a = 2.881 Å), and is 8.6 Å thick, with its lowest 57% of atoms held and Al outermost. In rev-vdW-DF2 its surface energy is 26% above that of the lowest face that was tried, (110), at chemical potentials midway between those of the film's equilibria with its two neighbouring solids. In rev-vdW-DF2's tests of this slab with Cl, CO and an adatom, a finer k-mesh than the energies' moved an energy of adsorption by up to 0.02 eV (1.4%), a wider cell (where the site was the same) by 0.007 eV (0.4%), and more held layers by 0.03 eV (1.9%), where the percentages are of those energies' mean size.", "method": "Plane-wave PAW DFT. rev-vdW-DF2 made the structures and vibrations, from starts that learned potentials proposed, and r²SCAN+rVV10, optB88-vdW and RPBE are single points on those structures. optB88-vdW is close kin to rev-vdW-DF2, so their agreement shows little, and RPBE has no dispersion, so it binds large fragments too weakly. A star marks what is adsorbed. Each fragment is alone in its cell on a clean face, where a film that grows is crowded and rough. Energies are electronic, with no zero-point energy unless they say so. The slab is Al48Ni36, with its lowest 48 atoms held, in a cell of 1.00 nm² by 25 Å, with a dipole correction. Its k-mesh is 2×2 shifted for structures and 3×3 shifted for energies, which are extrapolated from a Gaussian smearing of 0.2 eV. Each energy had a search for lower electronic states. rev-vdW-DF2's also tested for a magnet, and the other methods have spin only where it found one. Free molecules and solids were relaxed in rev-vdW-DF2 too, in cells and meshes of their own, and each method has one cutoff for them and the slab. Atoms count as bonded within 1.22 times the sum of their covalent radii plus 0.1 Å, and hollows of different stacking aren't told apart. Wavenumbers are with the slab held still, so by the reduced mass the stretch of a bond to one of its atoms is too low, by up to about half where that atom is much the lighter.", "search": "The learned potential PET-MAD relaxed 112 starts, which were made by docking it at random sites. It then tried 96 changes to the lowest. Another learned potential relaxed 144 more starts. DFT relaxed 3 of the proposed structures.", "known_errors": ["Against 9 binding energies of H, O and small molecules on Ru, Rh and Ir, derived from measurements, the mean absolute error was 0.33 eV (29% of the mean size) in rev-vdW-DF2, 0.49 (43%) in r²SCAN+rVV10, 0.33 (29%) in optB88-vdW and 0.29 (25%) in RPBE. In rev-vdW-DF2, all of them were too strong. RPBE's error is mostly that of NH₃ and two alkanes, which it binds too weakly or not at all. In rev-vdW-DF2, 7 differences between them of over 0.2 eV (0.61 on average) were 25% off, and 100% had the right sign. So rev-vdW-DF2 missed our pass mark (0.2 eV and 25%, with differences under 50% off and 85% right in sign). Trends between faces are barely tested. No measured case had a halogen, a precursor or a large ligand, or was on Mo or a compound.", "A random 75 early fragments were searched again, about three times as hard and from another seed. In rev-vdW-DF2 that found a state over 0.1 eV lower (3% of a mean formation energy) in 6 of them, by at most 0.8 eV. The larger ones among them had had about 50 to 65 starts on PET-MAD, where later ones have 112."], "adsorption_energy_eV": {"reaction": "CH3N(CH3)CH2CHNCH3(g) → CH3N(CH3)CH2CHNCH3*", "rev-vdW-DF2": -3.45, "r²SCAN+rVV10": -3.74, "optB88-vdW": -3.56, "RPBE": -1.77, "range": "1.97 eV, 63% of their mean size (0.29 eV without RPBE)", "signs": "agree"}, "formation_energy_eV": {"reaction": "5 CH4(g) + 2 NH3(g) → CH3N(CH3)CH2CHNCH3* + 7 H2(g)", "rev-vdW-DF2": 2.55, "r²SCAN+rVV10": 3.03, "optB88-vdW": 2.38, "RPBE": 5.19, "range": "2.81 eV, 85% of their mean size (0.65 eV without RPBE)", "signs": "agree"}, "desorption": {"about": "Whole, by detailed balance with an ideal gas, assuming that every collision sticks with no barrier, on 15 sites a nm². It may react sooner. The adsorbate's atoms vibrate harmonically on a rigid slab, with imaginary modes and those under 50 cm⁻¹ raised to that, which understates the entropy of what is loosely bound.", "°C": [200, 300, 400], "rev-vdW-DF2_zero_point_change_on_adsorbing_eV": 0.08, "free_energy_of_adsorption_at_10_Pa_eV": {"rev-vdW-DF2": [-1.82, -1.49, -1.16], "r²SCAN+rVV10": [-2.11, -1.77, -1.45], "optB88-vdW": [-1.92, -1.59, -1.26], "RPBE": [-0.14, 0.19, 0.52]}, "log10_rate_constant_per_s": {"rev-vdW-DF2": [-15.4, -9.2, -4.8], "r²SCAN+rVV10": [-18.5, -11.7, -7.0], "optB88-vdW": [-16.5, -10.1, -5.6], "RPBE": [2.4, 5.6, 7.7], "range": [20.9, 17.3, 14.7], "range_without_RPBE": [3.1, 2.5, 2.2]}}, "in_rev-vdW-DF2": {"bonded": "N to 2 Al; C to 1 Al; N to 1 Al", "bonds_to_the_slab_Å": {"N5–Al(s)": [1.98, 2.15], "C6–Al(s)": [2.09], "N11–Al(s)": [2.18]}, "own_bonds_Å": {"C1–N5": 1.48, "N5–C6": 1.51, "C6–C8": 1.52, "C8–N11": 1.51, "N11–C12": 1.49, "N11–C16": 1.49}, "bader_charge_e": -1.72, "bader_charges_e": {"C1": 0.29, "N5": -1.45, "C6": -0.31, "C8": 0.27, "N11": -1.1, "C12": 0.28, "C16": 0.27}, "work_function_eV": {"clean": 4.22, "with_it": 3.02}, "largest_move_of_a_slab_atom_Å": 0.26, "wavenumbers_cm-1": "88 112 132 166 187 216 235 244 285 289 301 329 378 431 437 495 577 627 767 805 920 947 987 1017 1041 1048 1073 1101 1123 1137 1168 1199 1271 1289 1341 1377 1387 1405 1410 1421 1425 1435 1440 1441 1449 2843 2862 2885 2898 2911 2943 2963 2966 2970 2986 3006 3033", "poses_and_their_eV_above_it_on_the_structures_mesh": [["N to 2 Al; C to 1 Al; N to 1 Al", 0.0], ["N to 1 Al (×2); C to 1 Al", 0.1]], "structure_Å": "C1 0.00 0.00 2.70; H2 -0.70 0.81 2.42; H3 -0.58 -0.83 3.13; H4 0.68 0.39 3.48; N5 0.74 -0.44 1.50; C6 1.63 -1.63 1.81; H7 1.00 -2.37 2.34; C8 2.79 -1.36 2.75; H9 2.48 -1.03 3.76; H10 3.33 -2.32 2.88; N11 3.80 -0.35 2.26; C12 3.45 0.99 2.81; H13 3.43 0.95 3.91; H14 4.19 1.73 2.48; H15 2.46 1.31 2.44; C16 5.12 -0.69 2.86; H17 5.87 0.06 2.56; H18 5.03 -0.72 3.96; H19 5.44 -1.68 2.50; Al(s) -0.27 -1.11 -0.07; Al(s) 1.31 1.03 0.05; Al(s) 2.14 -2.62 0.04; Al(s) 3.84 -0.35 0.09"}, "run_times": ["a search for a fragment's poses with the learned potential PET-MAD (103 atoms): 861 s on 16 vCPUs (Intel Xeon).", "relaxations with a learned potential, and not DFT (103 atoms): 26 s on one shared H100.", "rev-vdW-DF2 relaxation of a slab, 4 runs (84 to 103 atoms): 53 to 356 s each on 16 vCPUs (AMD EPYC, Intel Xeon).", "rev-vdW-DF2 single point on a slab, with a search for lower electronic states, 4 runs (84 to 103 atoms): 25 to 716 s each on 16 vCPUs (AMD EPYC, Intel Xeon).", "r²SCAN+rVV10 single point on a slab, with a search for lower electronic states, 2 runs (84 to 103 atoms): 110 to 214 s each on 16 vCPUs (AMD EPYC, Intel Xeon).", "optB88-vdW single point on a slab, with a search for lower electronic states, 2 runs (84 to 103 atoms): 37 to 92 s each on 16 vCPUs (AMD EPYC, Intel Xeon).", "RPBE single point on a slab, with a search for lower electronic states, 2 runs (84 to 103 atoms): 58 to 59 s each on 16 vCPUs (Intel Xeon).", "rev-vdW-DF2 force constants of an adsorbate by finite differences in the DFT code, 4 runs (103 atoms): 357 to 852 s each on 16 vCPUs (AMD EPYC, Intel Xeon)."]}